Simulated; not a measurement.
{"formula": "YTiSb", "space_group": "P4/nmm", "property": "altermagnetism and spin splitting", "method": {"name": "r²SCAN", "program": "dft", "known_error": "Its classing of a given order agreed with a second analysis for all 137 antiferromagnets in our tests, so it is as sure as the calculated order and structure."}, "notes": ["The values leave out spin–orbit coupling.", "The remaining notes are on the crystal's structure and ground state.", "r²SCAN can give a metal moments that are too large, or that the real one lacks, and can choose the wrong order."], "caution": "The crystal's structure or ground state is in some doubt; see the notes after the results.", "values": {"is_altermagnet": false, "largest_spin_moment_within_a_sphere_μB": 0.91}, "structure": {"origin_choice": 2, "cell": {"a": 4.192, "c": 8}, "sites": [["Y", "2c", 0.25, 0.25, 0.3534], ["Ti", "2a", 0.75, 0.25, 0], ["Sb", "2c", 0.25, 0.25, 0.751]], "relaxed_in": "r²SCAN", "starting_structure": "a calculated one from the Alexandria database"}, "ground_state": {"method": "r²SCAN", "program": "dft", "energy_above_hull_meV_per_atom": 52, "magnetic_order": "antiferromagnetic"}, "notes_on_the_results": {"notes": ["In the calculated order, spins are opposed in 1/4 of the Ti–Ti pairs at 2.96 Å and in half at 4.19 Å. The real crystal's pattern can be another.", "It isn't an altermagnet, since a translation takes one spin's atoms to the other's, which makes the two spins' bands the same at every k-point. None of the orders that were searched is one.", "The remaining notes are on the crystal's structure and ground state.", "In its magnetic order, a distortion shifts atoms by up to 0.03 Å, which is averaged out in the structure that is given."]}}